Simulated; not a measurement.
{"formula": "Sr3Ni", "space_group": "Cmcm", "property": "relaxed structure and formation energy", "method": {"name": "r²SCAN+rVV10", "program": "dft", "known_error": "On layered crystals in our tests, it missed measured formation enthalpies by 0.08 eV per atom and volumes by 1.9% on average. Its competing phases and elements may have used any of our builds. Put on one zero, their energies agreed within 0.13 meV per atom in nine of ten, but about one magnetic run in fifty ended in another state."}, "notes": ["A learned potential took the relaxation's first steps, and DFT finished it. No distortion of lower symmetry was looked for, except any that an order of spins or orbitals brings, so the crystal may be unstable against one.", "The hull is built from a list of measured and predicted phases of these elements, in the same method. Most of those were relaxed by a learned potential and then loosely by DFT, which in a few left the potential's cell as it was.", "In our tests the cohesive energies of 22 transition metals missed by 0.4 eV per atom on average, and a compound carries its elements' errors in proportion.", "The states at the Fermi level are averaged over about 0.1 eV.", "A label such as Sr1 counts that element's sites, in the structure's order."], "caution": "Some of these results are doubtful; see the notes after them.", "values": {"formation_energy_eV_per_atom": 0.098, "energy_above_hull_meV_per_atom": 108, "cohesive_energy_eV_per_atom": 2.59, "band_gap_eV": 0.0, "states_at_fermi_level_per_eV_per_atom": 0.51, "unenhanced_sommerfeld_coefficient_mJ_per_K2_per_mol_of_atoms": 1.21, "density_g_per_cm3": 3.55, "volume_Å3_per_atom": 37.65, "magnetic_order": "none", "dimensions_of_bonding": 2, "is_polar": false, "nearest_neighbours_Å": {"Sr–Ni": 2.99}, "neighbours": {"Sr1": "2 Ni at 2.99 Å (89° apart) and 8 Sr (4 at 4.02, 2 at 4.07 and 2 at 4.18 Å)", "Sr2": "3 Ni (2 at 3.16 and 1 at 3.60 Å, the nearest two 83° apart) and 8 Sr at 3.65 to 4.18 Å", "Ni": "8 Sr (2 at 2.99, 4 at 3.16 and 2 at 3.60 Å)"}, "lowest_mixture_of_other_formulas": [{"formula": "Sr", "share_of_atoms": 0.583}, {"formula": "Sr2Ni3", "space_group": "P-3m1", "share_of_atoms": 0.417, "formation_energy_eV_per_atom": -0.024, "structure_is_from": "OQMD"}], "energy_above_that_mixture_meV_per_atom": 108}, "structure": {"cell": {"a": 4.182, "b": 13.939, "c": 10.335}, "sites": [["Sr", "4c", 0, 0.0913, 0.25], ["Sr", "8f", 0, 0.3519, 0.0733], ["Ni", "4c", 0, 0.7444, 0.25]], "relaxed_in": "r²SCAN+rVV10", "before_relaxation": {"source": "a calculated one from the Alexandria database", "space_group": "Cmcm", "cell": {"a": 4.223, "b": 13.924, "c": 10.369}, "sites": [["Sr", "4c", 0, 0.0893, 0.25], ["Sr", "8f", 0, 0.3518, 0.0717], ["Ni", "4c", 0, 0.7446, 0.25]]}}, "notes_on_the_results": {"notes": ["The strongest bonds, judged by their lengths, form layers, and the shortest contact between those is Sr–Sr at 4.34 Å.", "The formation energy is relative to fcc Sr (ferromagnetic in r²SCAN+rVV10, unlike the real metal; the moments lower that metal by about 8 meV per Sr atom) and ferromagnetic fcc Ni.", "Another structure of this formula, one built by analogy with a form of Yb₃Ni, in space group Pnma, lies 2 meV per atom above the crystal, which counts as a tie, and has nearly the same volume.", "No lower state came from starting with parallel spins.", "The Sr–Sr contact of 4.34 Å isn't counted as a bond, but is at most 5% longer than the bonds in Sr metal, so the crystal's bonding may well be three-dimensional after all."]}, "run_times": {"relaxation_and_ground_state": ["The learned potential PET-OMat, first guess at the structure, which DFT may not use (8 atoms): 8 s on 4 vCPUs (AMD EPYC).", "r²SCAN+rVV10 single point, 4 runs (8 atoms): from 11 s (120 k-points, light settings) to 47 s (48 k-points, spin-polarised) on 4 vCPUs (AMD EPYC), summing to 2.2 min.", "r²SCAN+rVV10 relaxation, 2 runs (8 atoms): 13 s (144 k-points, 5 steps) and 15 s (288 k-points, 4 steps) on 16 vCPUs (AMD EPYC).", "r²SCAN+rVV10 single point with band energies (8 atoms, 160 k-points, bands at 160 k-points): 13 s on 16 vCPUs (AMD EPYC).", "Together these used 20 vCPU-minutes."]}}